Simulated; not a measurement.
{"formula": "LaRuZn3", "space_group": "P2_1/m", "property": "optical response and colour of a metal", "method": {"name": "r²SCAN", "program": "dft", "known_error": "In our tests on 21 metals, its reflectance near 633 nm missed the measured one by 4 percentage points in the median, but by 19 to 28 in copper, TiN and AuAl₂, and in an earlier test by 38 in VN."}, "notes": ["The spectrum is that of independent particles, without local fields or spin–orbit coupling. The free electrons' damping isn't calculated, but taken as 0.1 eV. The transitions between bands are smeared by 0.1 eV, and their lifetimes, which would smooth peaks and dips, are left out.", "A reflectance is a flat surface's at normal incidence, and the colour is that of its mirror reflection in daylight. They and ε are means over polarisations. The film is free-standing and has that mean ε, and the sunlight is AM1.5G. The sphere is far smaller than the wavelength, and a value for a range is a mean over photon energy. The dip is the lowest clear local minimum from 390 to 750 nm, and its place is only rough.", "r²SCAN misplaces the f levels of La, so the transitions from or to them are unreliable.", "The lowest plasmon is taken as the first energy at which ε₁ rises through zero with an ε₂ under 2, or under 5 if that zero is sharp. The strongest peak of energy loss can lie far higher. Over 8 eV ε₁ often grazes zero, so the plasmon can be many eV wide, and another zero could have counted. Its energy hasn't been tested against measurement."], "values": {"unscreened_plasma_energy_of_free_electrons_eV": 3.74, "least_unscreened_plasma_energy_over_polarisations_eV": 2.43, "polarisation_of_plasmon_and_onset": "in the direction in which the crystal conducts best", "lowest_plasmon_eV": 14.04, "interband_onset_eV": null, "reflectance_percent": {"450 nm": 53, "550 nm": 53, "633 nm": 54, "650 nm": 54}, "permittivity_at_633_nm": {"ε1": 2.3, "ε2": 22}, "dip_in_reflectance": {"wavelength_nm": 500, "reflectance_percent": 51}, "interband_ε2": {"0.5 eV": 50, "0.75 eV": 32, "1 eV": 29, "1.25 eV": 28, "1.5 eV": 28, "2 eV": 21, "3 eV": 18, "5 eV": 7.4}, "colour_CIELAB": {"L*": 78, "a*": 1, "b*": 0, "C*": 1}, "sunlight_absorbed_by_an_opaque_piece_percent": 43, "daylight_through_a_10_nm_film_percent": 21, "width_of_hyperbolic_range_eV": 0.0, "absorption_of_a_small_sphere_in_water_um2_per_um3": {"400 to 700 nm": 13, "700 to 1350 nm": 4.6}, "mean_interband_ε2_from_800_to_2500_nm": 32}, "structure": {"cell": {"a": 5.471, "b": 5.227, "c": 6.287, "beta": 94.18}, "sites": [["La", "2e", 0.136, 0.25, 0.2054], ["Ru", "2e", 0.8724, 0.25, 0.6526], ["Zn", "2e", 0.6022, 0.25, 0.9631], ["Zn", "4f", 0.3397, 0.0122, 0.6632]], "relaxed_in": "r²SCAN", "starting_structure": "a calculated one from the Alexandria database"}, "ground_state": {"method": "r²SCAN", "program": "dft", "energy_above_hull_meV_per_atom": 85, "magnetic_order": "none"}, "notes_on_the_results": {"notes": ["The free electrons' plasma energy is 3.74 eV (5.4 along b, 2.6 at 32° from c and 2.4 at 27° from a). The plasmon is given for light polarised in the direction in which the crystal conducts best. That polarisation's ε₁ first rises through zero at 1.88 eV, but with an ε₂ of 20 that is too damped to count as a plasmon. The lowest zero that is sharp, or has little loss, is the plasmon at 14.04 eV.", "For light polarised in the direction in which the crystal conducts best, the ε₂ of the transitions between bands is already over 1 at 0.3 eV, the lowest energy that is looked at, so no onset is given. A clear window, in which it stays under 1 just above the plasmon, is looked for only where the plasmon lies under 5 eV.", "At 633 nm, by axis, ε is −1.7 + 25i at 27° from c, 1.7 + 20i along b and 6.8 + 21i at 31° from a. Depending on the polarisation, the reflectance runs from 50 to 58%, a contrast of 8 points.", "The absorption of a small sphere of it in water has no strong, clear peak between 0.5 and 5 eV, but rises to 73 μm² per μm³ by 5 eV. The sphere's plasmon needs ε₁ near −3.5 and a small ε₂.", "From 0.39 eV to 2.46 eV, ε₁ is negative for one polarisation and positive for another, and that is the widest of several such stretches. But to count as hyperbolic it has to be larger in size than ε₂ in both, and no such range is 0.05 eV wide. Within that stretch it comes nearest at 0.80 eV, where ε is −46 + 36i along b and 22 + 35i at 5° from c."]}, "run_times": {"this_property": ["r²SCAN single point with independent-particle optics (10 atoms, 336 k-points, 168-point k-mesh for the optics, 151 bands, k·p interpolation between the k-points): 39 s on 16 vCPUs (AMD EPYC)."]}}